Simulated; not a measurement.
{"formula": "Mg6Bi2PN", "space_group": "Fm-3m", "property": "surface energy and band edges", "of": {"face": "(1 0 0)", "termination": "half a plane of Bi, with Mg at 0.18 Å beneath it as cut"}, "method": {"name": "r²SCAN on a slab, with HSE06 for the band edges that are marked so", "program": "dft", "known_error": "In our tests on ten faces, ionisation energies were on average 0.4 eV off in HSE06 and 0.8 in r²SCAN, and up to 1.1 and 1.7 too low (MgO), and seven faces' affinities 0.3 and 0.4 eV off on average, and up to 0.9 and 1.2; the surface energy is untested."}, "notes": ["The band edges given are the crystal's own.", "The surface stress is rough: in our test on one face of a metal, it went from 0.8 to 1.9 N/m with the mesh and the thickness.", "The cut leaves half of one plane on each side, and a face that ends in a whole plane can have very different values.", "The cut breaks 27.9 Mg–Bi (3.28 Å) and 4.7 Mg–P (2.50 Å) bonds per nm², for the two new faces together.", "The slab is bare and stoichiometric. A learned potential (PET-OMat) chose its cut and starting positions, from which r²SCAN relaxed it, with its middle held. A reconstruction may have been missed.", "The remaining notes are on the crystal's structure and ground state.", "The ground state's two gaps alone don't show whether spin–orbit coupling has inverted the bands.", "Without spin–orbit coupling, the gap in r²SCAN of a compound of Pb, Bi or Po can be far wider than the real one, as it is in PbTe and Bi₂Te₃.", "With spin–orbit coupling a gap in r²SCAN is usually too narrow, unless the bands are inverted, so it needn't be nearer the real one than the gap without."], "caution": "Some of these results are doubtful; see the notes after them.", "values": {"surface_energy_J_per_m2": 0.99, "ionisation_energy_eV": 4.35, "electron_affinity_eV": 3.43, "ionisation_energy_hse06_eV": 4.46, "electron_affinity_hse06_eV": 3.49, "work_function_eV": 3.88, "gap_at_face_eV": 0.0, "tensile_surface_stress_averaged_over_directions_N_per_m": 0.1, "outer_atoms_move_out_from_slab_middle_A": {"Bi": -0.01}}, "structure": {"cell": {"a": 9.273}, "sites": [["Mg", "24e", 0.27, 0, 0], ["Bi", "8c", 0.25, 0.25, 0.25], ["P", "4a", 0, 0, 0], ["N", "4b", 0.5, 0.5, 0.5]], "relaxed_in": "r²SCAN", "starting_structure": "a calculated one from the Materials Project", "slab": {"atoms": 100, "thickness_A": 23.2, "surface_cell": {"a": 9.27, "b": 9.27, "gamma": 90.0}}}, "ground_state": {"method": "r²SCAN", "program": "dft", "energy_above_hull_meV_per_atom": 35, "magnetic_order": "none"}, "notes_on_the_results": {"notes": ["The face has states of its own at the Fermi level. Moments or a larger reconstruction could open a gap and lower the energy.", "HSE06 was run on a mesh that is coarse for a slab with no gap, so its band edges are less sure.", "The values leave out spin–orbit coupling, which takes the crystal's gap from 0.92 to 0.55 eV, and can move both band edges. If it inverts the bands, the real face may have states that cross the gap.", "Another cut of this face, which the learned potential puts about as low or lower, wasn't calculated to the end or failed a check."]}, "run_times": {"this_property": ["The learned potential PET-OMat, first guess at the structure, which DFT may not use (10 atoms): 8 s on 4 vCPUs (Intel Xeon).", "The learned potential PET-OMat, screening and relaxations of candidate slabs, 3 runs (at most 128 atoms): from 1.9 min (1 face) to 6.2 min (7 faces) on 16 vCPUs, summing to 10 min.", "r²SCAN single point, 13 runs: from 18 s (40 atoms, 20 k-points, cell with vacuum) to 2.1 min (80 atoms, 45 k-points, cell with vacuum) on 16 vCPUs, summing to 12 min.", "r²SCAN single point, 4 runs (10 atoms): from 8 s (200 k-points) to 2.0 min (1,080 k-points) on 4 vCPUs (AMD EPYC), summing to 2.9 min.", "r²SCAN relaxation in a fixed cell, 9 runs (cell with vacuum): from 30 s (60 atoms, 12 k-points, 7 steps) to 2.5 min (80 atoms, 24 k-points, 8 steps) on 16 vCPUs (AMD EPYC), summing to 9.8 min.", "r²SCAN single point with band energies, 3 runs (cell with vacuum): from 74 s (60 atoms, 54 k-points, bands at 14 k-points) to 7.3 min (100 atoms, 36 k-points, bands at 12 k-points) on 16 vCPUs, summing to 11 min.", "r²SCAN single point with band energies, 2 runs (10 atoms, bands at 1 k-point): 3 s (4×4×4 k-mesh) and 3 s (5×5×5 k-mesh) on 4 vCPUs (AMD EPYC).", "HSE06 single point with band energies (10 atoms, 4×4×4 k-mesh, bands at 1 k-point): 20 s on 16 vCPUs (AMD EPYC).", "HSE06 single point, 3 runs (cell with vacuum): from 3.1 min (40 atoms, 12 k-points) to 7.8 min (60 atoms, 9 k-points) on 16 vCPUs, summing to 15 min.", "Together these used 15 vCPU-hours.", "These runs were for 4 cuts of its faces together."]}}